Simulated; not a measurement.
{"formula": "RbBaSiO3(OH)", "space_group": "P2_1", "property": "effective masses", "method": {"name": "r²SCAN without spin–orbit coupling or phonons, as the bare bands' conductivity masses, averaged over each edge's carriers at 300 K", "program": "The DFT code and BoltzTraP2 26.3.1", "known_error": "We have no test on bands as narrow as its holes', whose masses depend strongly on the functional, and whose real carriers often hop as small polarons, while in our tests the electrons' masses of 12 semiconductors were 8% off HSE06's."}, "notes": ["A carrier's mass is the harmonic mean over directions.", "The distance to the next band is the least at one k-point, among the states within 0.1 eV of the edge.", "The remaining notes are on the crystal's structure and ground state.", "The gap in r²SCAN is typically 20 to 30% too narrow, by our tests."], "structure": {"cell": {"a": 5.906, "b": 8.149, "c": 5.964, "beta": 117.98}, "sites": [["Rb", "2a", 0.1346, 0, 0.2888], ["Ba", "2a", 0.4839, 0.2553, 0.9937], ["H", "2a", 0.0153, 0.2835, 0.4504], ["Si", "2a", 0.1947, 0.5182, 0.3779], ["O", "2a", 0.0078, 0.1694, 0.6921], ["O", "2a", 0.0095, 0.3438, 0.3023], ["O", "2a", 0.3464, 0.5141, 0.2118], ["O", "2a", 0.3822, 0.5079, 0.6818]], "relaxed_in": "r²SCAN", "starting_structure": "a calculated one from the Materials Project"}, "values": {"electron_mass_mₑ": 0.48, "electron_masses_by_direction_mₑ": {"at 12° from c": 0.44, "along b": 0.49, "at 12° from the normal to the bc plane": 0.53}, "electron_density_of_states_mass_mₑ": 0.48, "effective_density_of_conduction_states_at_300_K_per_cm3": 8.3e+18, "conduction_bottom_at": "Γ", "distance_to_the_next_conduction_band_eV": 0.97, "hole_mass_mₑ": 4.2, "hole_masses_by_direction_mₑ": {"at 20° from c": 2.8, "at 20° from the normal to the bc plane": 4.2, "along b": 9.0}, "hole_density_of_states_mass_mₑ": 4.2, "effective_density_of_valence_states_at_300_K_per_cm3": 2.2e+20, "valence_top_at": "Γ", "distance_to_the_next_valence_band_eV": 0.0}, "ground_state": {"method": "r²SCAN", "program": "dft", "energy_above_hull_meV_per_atom": 26, "magnetic_order": "none"}, "run_times": {"this_property": ["r²SCAN single point with band energies, 5 runs (16 atoms, 48 k-points): from 8 s (bands at 132 k-points) to 16 s (bands at 320 k-points) on 16 vCPUs, summing to 59 s.", "BoltzTraP2, band interpolation and Boltzmann transport (16 atoms, 6 bands, 379 irreducible k-points): 7 s on 4 vCPUs (Intel Xeon).", "Together these used 16 vCPU-minutes."]}}